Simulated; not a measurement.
{"formula": "CoAl3", "space_group": "Cmcm", "property": "magnetic moments under pressure", "method": {"name": "r²SCAN, from cells of slightly less and more volume with the shape and atoms relaxed, at 0 K", "program": "dft", "known_error": "In our tests of r²SCAN on three strongly magnetic metals, the net moment's fall with pressure was within 12% of the measured one in two of them, but three times too small in YFe₂, and in 29 crystals whose d ln m/d ln V was 1 or more, another meta-GGA found no magnetic order in half, and typically differed by a factor of two in the rest."}, "notes": ["The remaining notes are on the crystal's structure and ground state.", "r²SCAN puts the magnetic metals Cr, Fe and Co too low in energy beside many of their compounds, so one that has been made can seem unstable, most of all where that element is among its competing phases.", "r²SCAN can give a metal moments that are too large, or that the real one lacks, and can choose the wrong order."], "caution": "The crystal's structure or ground state is in some doubt; see the notes after the results.", "structure": {"cell": {"a": 2.92, "b": 9.253, "c": 8.071}, "sites": [["Co", "4c", 0, 0.2407, 0.25], ["Al", "4c", 0, 0.9549, 0.25], ["Al", "8f", 0, 0.3619, 0.5412]], "relaxed_in": "r²SCAN", "starting_structure": "a calculated one from the Alexandria database"}, "values": {"log_moment_slope_with_log_volume": 3.98, "hydrostatic_bulk_modulus_GPa": 123}, "ground_state": {"method": "r²SCAN", "program": "dft", "energy_above_hull_meV_per_atom": 39, "magnetic_order": "antiferromagnetic"}, "notes_on_the_results": {"notes": ["With 2% less and more volume (steps of 0.02 in ln V), and the shape and atoms relaxed, in the same magnetic order, the pressure changes by +2.57 and −2.35 GPa, which is a bulk modulus of 123 GPa. Each 1% of volume changes a by 0.51%, b by 0.19% and c by 0.30%.", "The integral of the spin density's size, which is 0.17 μB per atom, changes by −8.35% when squeezed and by +7.57% when stretched, so d ln m/d ln V is 3.98.", "The remaining notes are on the crystal's structure and ground state.", "The crystal lies 39 meV per atom above another structure of this formula, one built by analogy with a form of IrAl₃, in space group P6_3/mmc."]}, "run_times": {"this_property": ["r²SCAN relaxation in a fixed cell, 8 runs (8 atoms, 864 k-points, spin-polarised): from 12 s (2 steps) to 52 s (3 steps) on 16 vCPUs, summing to 3.3 min."]}}